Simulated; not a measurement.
{"formula": "LiIn2PaSe4", "space_group": "P2/m", "property": "effective masses", "method": {"name": "r²SCAN+rVV10 without spin–orbit coupling or phonons, as the bare bands' conductivity masses, averaged over each edge's carriers at 300 K", "program": "The DFT code and BoltzTraP2 26.3.1"}, "notes": ["A carrier's mass is the harmonic mean over directions.", "The distance to the next band is the least at one k-point, among the states within 0.1 eV of the edge.", "In reality an actinide's 5f bands are much changed by spin–orbit coupling and by correlation, which are left out, so the figures for any edge that is made of them are only a rough guide.", "Coordinates of k are in the reciprocal axes of the conventional cell.", "The remaining notes are on the crystal's structure and ground state.", "Few compounds of Pa have been made, so a missing competing phase is likelier than usual.", "The ground state's two gaps alone don't show whether spin–orbit coupling has inverted the bands.", "With spin–orbit coupling a gap in r²SCAN+rVV10 is usually too narrow, unless the bands are inverted, so it needn't be nearer the real one than the gap without."], "caution": "Some of these results are doubtful; see the notes after them.", "structure": {"cell": {"a": 6.746, "b": 4.158, "c": 7.951, "beta": 106.82}, "sites": [["Li", "1a", 0, 0, 0], ["In", "1f", 0, 0.5, 0.5], ["In", "1g", 0.5, 0, 0.5], ["Pa", "1e", 0.5, 0.5, 0], ["Se", "2m", 0.2651, 0, 0.7937], ["Se", "2n", 0.2524, 0.5, 0.2107]], "relaxed_in": "r²SCAN+rVV10", "starting_structure": "a calculated one from the Alexandria database"}, "values": {"electron_mass_mₑ": 3.5, "electron_masses_by_direction_mₑ": {"at 5° from [101]": 2.1, "along b": 3.6, "at 15° from [10−1]": 9.7}, "electron_density_of_states_mass_mₑ": 4.7, "effective_density_of_conduction_states_at_300_K_per_cm3": 2.5e+20, "conduction_bottom_at": "near k = (0.5, 0.37, −0.5)", "distance_to_the_next_conduction_band_eV": 0.09, "hole_mass_mₑ": 0.75, "hole_masses_by_direction_mₑ": {"at 2° from the normal to the ab plane": 0.32, "along b": 1.8, "at 2° from a": 3.1}, "hole_density_of_states_mass_mₑ": 1.3, "effective_density_of_valence_states_at_300_K_per_cm3": 3.5e+19, "valence_top_at": "zone-boundary point k = (0, 0, 0.5)", "distance_to_the_next_valence_band_eV": 0.64}, "ground_state": {"method": "r²SCAN+rVV10", "program": "dft", "energy_above_hull_meV_per_atom": 94, "magnetic_order": "none"}, "notes_on_the_results": {"notes": ["The gap of these bands, 0.41 eV, is well under HSE06's with spin–orbit coupling, 0.82, so their edges may be other states than the real ones, or have other shapes.", "The remaining notes are on the crystal's structure and ground state.", "In r²SCAN+rVV10, a gap as narrow as this crystal's is often half the real one, or less."], "on_the_method": {"known_error": "We have no test on bands as narrow as its electrons', whose masses depend strongly on the functional, and whose real carriers often hop as small polarons."}}, "run_times": {"this_property": ["r²SCAN+rVV10 single point with band energies, 5 runs (8 atoms, 100 k-points): from 7 s (bands at 74 k-points) to 19 s (bands at 320 k-points) on 16 vCPUs (Intel Xeon), summing to 73 s.", "r²SCAN+rVV10 single point with band energies, 2 runs (8 atoms, 100 k-points): 12 s (bands at 1 k-point) and 18 s (bands at 25 k-points) on 4 vCPUs (Intel Xeon).", "BoltzTraP2, band interpolation and Boltzmann transport (8 atoms, 5 bands, 625 irreducible k-points): 23 s on 4 vCPUs (AMD EPYC).", "Together these used 23 vCPU-minutes."]}}